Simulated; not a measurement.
{"title": "Selective deposition: binding and first reactions of MoOCl₄ [tetrachlorooxomolybdenum] on dried amorphous SiO₂, with strained, exposed Si and 1.4 free OH per nm²", "notation": "A star marks what is bound to the surface.", "series": [{"series": "Selective deposition: MoOCl₄ [tetrachlorooxomolybdenum] on each surface", "what_changes": "the surface"}, {"series": "Selective deposition: each precursor on dried amorphous SiO₂, with strained, exposed Si and 1.4 free OH per nm²", "what_changes": "the precursor"}], "method": {"slab": "The slab was cut from a glass that the learned potential PET-MAD-S 1.6 quenched from the melt, and that r²SCAN+rVV10 relaxed to zero stress. Its lower part is held, and the cut bonds there are capped with H or OH. That potential chose which silanols to condense, and annealed the top, and r²SCAN+rVV10 then chose among several forms. For this record DFT relaxed all but the 34 held atoms of the slab's 95 (Si₂₉H₈O₅₈), in a periodic cell of 12.05 by 12.04 Å at 91° (1.45 nm²) that is 30 Å high.", "dft": "Plane-wave PAW DFT, with a cutoff of 540 eV (around which the plane waves fade out), the Γ point alone, Gaussian smearing of 0.01 eV and a dipole correction. Each gas is one molecule in a box, at the same cutoff. Structures were converged on r²SCAN+rVV10's own forces, to 0.03 eV/Å unless a doubt says otherwise, by our optimiser, in which a learned potential only chooses the next point. Each energy is then a single point with a search for lower electronic states, magnetic ones included. The values in HSE06-D3(BJ), optB88-vdW, rev-vdW-DF2 and ωB97M-V are such single points on r²SCAN+rVV10's structures, and not those methods' own minima or saddles. ωB97M-V was run only where r²SCAN+rVV10 gives the slab a gap of over 1.2 eV in all the states concerned.", "search_for_poses": "Poses of the whole molecule were proposed by the learned potential PET-MAD-S 1.6.0 and another learned potential, from 208 starts and by brief heating. DFT relaxed 7 of the lowest. The bound state is the lowest that stayed whole, of those and of the reactions' own starts, and a lower one may exist.", "search_for_reactions": "The sorts of reaction were chosen by rule, from the molecule's groups and the face's sites. Each was searched with the potential PET-MAD (PET-MAD-S 1.6, learned from r²SCAN without spin), with D3(BJ) added, from many docked starts at a few sites of each kind and from the lowest poses, by climbing from half-made bonds and by driving them. A second search with a learned potential proposed further paths. DFT followed the likeliest paths of the likeliest sorts, going by their tops and by how firmly their products are held. A product is its own path's, and a lower one may lie at another site. A saddle has a negative curvature in DFT, and was followed down on both sides. No barrier was searched for between the gas, the bound state and a path's own start. A lower path, or another reaction altogether, may exist.", "warnings": "The optimiser's points go through the program's interface for dynamics, which can warn of a trajectory's energy whenever the search jumps to an unrelated structure. A real change of electronic state at a given structure shows against its single point, and is then listed as a doubt.", "states": "All of these are r²SCAN+rVV10's, unless a key names another method. An atom's number is its place in the cell, and a bonded neighbour is any atom within about 1.3 times the sum of the covalent radii, which at a saddle can be a mere contact. Energies count from the surface before the step, with any arriving gas far away. An imaginary wavenumber is from DFT's curvature along a direction that the optimiser's model gave, so its size is a lower limit. A slab's gap and edges are those of the whole thin slab at its k-points, surface states and underside included, so they aren't the material's own. Where a molecule has no bound empty level, its LUMO is a state of its box. The dipole is the whole cell's, and is positive where its positive end is on top. Positions are those of the molecule and the atoms that hold it, with the vacuum along +z."}, "known_errors": ["This method's transition states missed our check against measurements: r²SCAN+rVV10 put 18 of 19, mostly of small molecules on silicon and metals, lower against the gas than experiments do, and was off by 0.38 eV on average (76% of their mean size, or 3.7 decades in a rate at 250 °C), and rev-vdW-DF2 by 0.30 eV (59%). A second check judged r²SCAN+rVV10's mean errors by pass marks that we fixed beforehand. Its measurements are mostly of small molecules, and its desorptions mostly of weakly bound ones, near 200 K. The 55 free-energy barriers to desorption from metals were 22% off, mostly too high, which passes, but is no better than guessing one value for all (rev-vdW-DF2 was 30% off, mostly too low, and misses). Without Au and Ag r²SCAN+rVV10's error is 32%, which would miss. The 31 on bare oxides and graphite were 18% off, which passes (rev-vdW-DF2 was 29% off, and misses). The 20 prefactors of desorption were 1.5 decades off, mostly too high, which only just passes, but is no better than guessing one value for all. The 16 free-energy barriers to a first reaction on metals were 26% off, mostly too low, which misses (rev-vdW-DF2 was 26% off, mostly too low, and misses). The 14 free-energy barriers to a layer's decomposition on metals were 51% off, mostly too high, which misses, and is no better than guessing one value for all (rev-vdW-DF2 was 50% off, and misses). The worst was four times too high, in a perfect layer that left its fragments no free site, and 3 more layers gave no value. The 10 chances that a precursor reacts at a collision were 4.2 decades off, too high in 8, which misses, and is no better than guessing one value for all (rev-vdW-DF2 was 4.0 decades off, too high in 8, and misses). About half of those references are our estimates from the dose that saturates a face, whereas the calculation is for its best site. The 12 chances that H₂ or CH₄ reacts at a collision with a metal were 1.6 decades off, too high in 12, which passes (rev-vdW-DF2 was 1.0 decades off, too high in 10, and passes). The 43 full layers' densities were 27% off, which misses. On metals the outcome was right for 42 of 43 molecules that react on heating, and 18 of 27 that leave whole, which misses. Another 5 of its slowest cases hadn't ended. No rate was checked for a precursor of Mo, Ru or Hf, on a native oxide, or for any precursor on a layer.", "In r²SCAN+rVV10, 39 bound states moved by 0.02 eV on average (1% of the binding), and by 0.2 eV at most. The tops of 34 fastest reactions moved by 0.11 eV (11% of the barrier): four were lower by 0.1 to 0.5 eV, and three were higher, the worst by 0.8 and 1.2 eV. Once a slower reaction's top fell by 0.5 eV, which made it the fastest. Both searches share their potentials and their rules for sites, so they can miss the same path.", "Outside the rates, energies are electronic ones, extrapolated to no smearing, with no zero-point, thermal or entropy terms and no spin–orbit coupling. They hold for this slab and coverage, and the slab's size wasn't varied for this case.", "The face is one ideal slab, without steps, defects or impurities other than any that its description names, and it carries one such molecule in each cell.", "These are calculated steps on ideal slabs, and no forecast of whether or where a film grows, even where the methods agree. A rule that we built on such steps called 22 of 50 published cases of selective deposition rightly (44%), where always saying “no selectivity” gets 25.", "The dried SiO₂ slab isn't in its lowest form. The values here count from the slab as it was prepared, unless they say otherwise."], "doubts": ["This is one patch of 1.5 nm² of one glass, whose sites differ from each other and from other patches'. It has strained small rings, and hollows about 5 Å deep. Its two silanols are a vicinal pair, with no hydrogen bond. One top Si is strongly flattened, and may be unusually reactive.", "Some of these results are doubtful; see the notes after them."], "binding": {"value": {"quantity": "adsorption energy, which is negative where it binds. With its sign turned it's the barrier to desorption, if none lies in the way of adsorption", "eV": {"HSE06-D3(BJ)": -0.92, "optB88-vdW": -0.88, "rev-vdW-DF2": -0.71, "ωB97M-V": -0.88}}, "relaxed_poses_above_the_lowest_in_r²SCAN+rVV10_eV": "0.00 (it reacted), 0.06 (it reacted), 1.47 (it reacted), 2.16, 2.18, 2.19, 2.21. These are the relaxations' own energies, before any search for a lower magnetic state.", "held_by": "1 bond between its Cl and the face's Si, 1 bond between its Mo and the face's O and 1 hydrogen bond between its Cl and the face's H", "shortest_distances_Å": {"its Cl to the face's Si": 2.23, "its Mo to the face's O": 2.24, "its Cl to the face's H": 2.4}, "its_most_stretched_bond": "Mo–Cl, by 10%", "states": {"the surface alone": {"bonded_neighbours_Å": {"Si71": "O65 1.65, O66 1.66, O78 1.67, O90 1.69", "O78": "Si74 1.64, Si71 1.67"}, "bader_charges_e": {"Si71": 3.31, "O78": -1.66}, "gap_eV": {"r²SCAN+rVV10": 5.8, "HSE06-D3(BJ)": 6.91}, "band_edges_from_the_vacuum_eV": {"r²SCAN+rVV10": {"highest_filled": -8.0, "lowest_empty": -2.2}, "HSE06-D3(BJ)": {"highest_filled": -8.93, "lowest_empty": -2.02}}, "dipole_e_Å": -0.41}, "the free molecule": {"bonded_neighbours_Å": {"Mo96": "O97 1.65, Cl101 2.29, Cl98 2.29, Cl100 2.29, Cl99 2.29", "Cl100": "Mo96 2.29"}, "bader_charges_e": {"Mo96": 2.39, "Cl100": -0.44}, "homo_lumo_gap_eV": {"r²SCAN+rVV10": 1.66, "HSE06-D3(BJ)": 2.49}}, "the bound molecule": {"bonded_neighbours_Å": {"Si71": "O65 1.66, O90 1.68, O66 1.68, O78 1.91, Cl100 2.23", "O78": "Si74 1.66, Si71 1.91, Mo96 2.24", "Mo96": "O97 1.66, O78 2.24, Cl99 2.25, Cl101 2.29, Cl98 2.30, Cl100 2.51", "Cl100": "Si71 2.23, Mo96 2.51"}, "bader_charges_e": {"Si71": 3.29, "O78": -1.58, "Mo96": 2.45, "Cl100": -0.63, "sum over the atoms from the gas": -0.04}, "gap_eV": {"r²SCAN+rVV10": 1.42, "HSE06-D3(BJ)": 2.53}, "dipole_e_Å": -0.15}}, "vibrations": {"method": "r²SCAN+rVV10, harmonic, with imaginary wavenumbers written as negative", "moving_atoms": "Cl4MoO2Si", "zero_point_energy_less_the_reactants_eV": 0.01, "wavenumbers_per_cm": [1033, 722, 640, 547, 490, 450, 418, 401, 387, 350, 279, 278, 257, 235, 186, 163, 153, 123, 101, 95, 72, 54, 48, 35]}, "positions_Å": "O65 10.13 1.62 13.48; O66 10.40 -0.83 13.86; Si71 9.44 0.44 14.41; Si74 7.39 2.75 14.70; O78 8.64 1.88 15.38; O90 7.91 -0.26 14.39; Mo96 8.84 1.66 17.60; O97 9.46 1.18 19.06; Cl98 10.43 3.29 17.29; Cl99 7.20 3.12 18.09; Cl100 10.42 0.13 16.40; Cl101 7.36 -0.08 17.42"}, "reactions": [{"sort": "a reaction in which the face's Si–O bond parts", "equation": "MoOCl₄ → MoOCl₃* + Cl*", "reacting_bonds": {"where_the_path's_search_began": "as in a pose that reacted while it was relaxed", "bonds_to_form": ["Cl101–Si71"], "bonds_to_break": ["Si71–O90"], "pairs_that_the_search_drew_together": ["Mo96–O90"], "bonds_free_to_break_or_stay": ["Mo96–Cl101"]}, "outcome": "No barrier was found along this path. DFT followed it downhill to the reacted state. It starts 0.64 eV below the reactants apart, with the gas's nearest atom 2.4 Å from one of the surface's. That took a rough scan of the bonds' lengths out of a shallow minimum, which rose by no more than 0.01 eV.", "doubts": ["Some of these results are doubtful; see the notes after them."], "values": [{"quantity": "reaction energy with all the products on the surface, from the reactants apart", "eV": {"r²SCAN+rVV10": -3.03, "HSE06-D3(BJ)": -3.27, "optB88-vdW": -2.91, "rev-vdW-DF2": -2.61, "ωB97M-V": -3.06}, "agreement": "The slab's 5 methods with dispersion agree on the sign, and span 0.66 eV, or 22% of r²SCAN+rVV10's value."}], "states": [{"state": "the path's start", "is": "a minimum", "energy_eV": -0.64, "lengths_Å": {"Cl101–Si71": 3.13, "Si71–O90": 1.8, "Mo96–O90": 3.08, "Mo96–Cl101": 2.31}, "bonded_neighbours_Å": {"Si71": "O78 1.67, O66 1.67, O65 1.71, O90 1.80, O50 2.00", "O90": "Si69 1.66, Si71 1.80", "Mo96": "O97 1.65, Cl100 2.28, Cl98 2.29, Cl99 2.29, Cl101 2.31", "Cl101": "Mo96 2.31"}, "bader_charges_e": {"Si71": 3.32, "O90": -1.65, "Mo96": 2.4, "Cl101": -0.46, "sum over the atoms from the gas": 0.01}, "gap_eV": {"r²SCAN+rVV10": 1.36, "HSE06-D3(BJ)": 2.47}, "dipole_e_Å": -0.56, "other_bonds_since_the_reactants": "O50–Si71 formed"}, {"state": "the path's end", "is": "a minimum", "energy_eV": -3.03, "lengths_Å": {"Cl101–Si71": 2.03, "Si71–O90": 3.79, "Mo96–O90": 1.86, "Mo96–Cl101": 4.69}, "bonded_neighbours_Å": {"Si71": "O65 1.61, O78 1.61, O66 1.62, Cl101 2.03", "O90": "Si69 1.64, Mo96 1.86", "Mo96": "O97 1.66, O90 1.86, Cl99 2.27, Cl100 2.29, Cl98 2.34", "Cl101": "Si71 2.03"}, "bader_charges_e": {"Si71": 3.3, "O90": -1.31, "Mo96": 2.53, "Cl101": -0.78, "sum over the atoms from the gas": -0.33}, "gap_eV": {"r²SCAN+rVV10": 2.03, "HSE06-D3(BJ)": 2.91}, "dipole_e_Å": -0.53}], "positions_Å": {"the path's end": "O65 10.83 2.06 13.35; O66 10.51 -0.52 13.90; Si69 6.00 -0.15 14.45; Si71 10.28 1.00 14.42; O78 8.74 1.38 14.70; O90 7.19 -1.10 15.08; Mo96 8.04 -2.01 16.46; O97 9.05 -0.85 17.08; Cl98 8.55 -3.78 17.90; Cl99 9.22 -3.14 14.88; Cl100 6.08 -1.88 17.62; Cl101 11.36 1.28 16.12"}, "notes_on_the_results": {"doubts": ["Its path starts from a shallow minimum 0.24 eV above the bound molecule in r²SCAN+rVV10, so a molecule that has settled needs at least that much."]}}, {"sort": "scission of its Mo–Cl bond", "equation": "MoOCl₄ → MoOCl₂* + Cl* + Cl*, in which further bonds part too, opening one of the face's Si–O bonds", "reacting_bonds": {"where_the_path's_search_began": "with the molecule's Mo brought to an O atom bonded to two Si, and its Cl to a Si atom bonded to four O, across the bond between those", "bonds_to_form": ["Mo96–O78", "Cl98–Si71"], "bonds_to_break": ["Mo96–Cl98", "O78–Si71"]}, "outcome": "One saddle was found on the path. Another proposed path has a saddle 0.11 eV lower in r²SCAN+rVV10, but was passed over, as its product was poorer or its other stages higher or not found.", "doubts": ["Some of these results are doubtful; see the notes after them."], "values": [{"quantity": "barrier, from the bound molecule to the highest saddle", "eV": {"r²SCAN+rVV10": 0.02, "HSE06-D3(BJ)": 0.03, "optB88-vdW": 0.01, "rev-vdW-DF2": 0.02, "ωB97M-V": 0.04}, "agreement": "The slab's 5 methods with dispersion span 0.03 eV."}, {"quantity": "energy of the highest saddle, from the reactants apart", "eV": {"r²SCAN+rVV10": -0.85, "HSE06-D3(BJ)": -0.89, "rev-vdW-DF2": -0.69, "ωB97M-V": -0.84}}, {"quantity": "reaction energy with all the products on the surface, from the reactants apart", "eV": {"r²SCAN+rVV10": -3.69, "HSE06-D3(BJ)": -3.96, "optB88-vdW": -3.58, "rev-vdW-DF2": -3.34, "ωB97M-V": -3.76}, "agreement": "The slab's 5 methods with dispersion agree on the sign, and span 0.62 eV, or 17% of r²SCAN+rVV10's value."}], "notes": ["In the potential, 6 of the 26 paths that were found reached the product with no saddle."], "states": [{"state": "the saddle", "is": "a saddle", "energy_eV": -0.85, "lengths_Å": {"Mo96–O78": 2.11, "Cl98–Si71": 2.17, "Mo96–Cl98": 2.58, "O78–Si71": 2.14}, "angles_deg": {"Cl98–Mo96–O78": 70, "Si71–O78–Mo96": 113, "Mo96–Cl98–Si71": 96, "O78–Si71–Cl98": 78}, "imaginary_wavenumber_per_cm": 69, "bonded_neighbours_Å": {"Si71": "O65 1.65, O66 1.66, O90 1.66, O78 2.14, Cl98 2.17", "O78": "Si74 1.65, Si71 2.14, Mo96 2.11", "Mo96": "O97 1.66, O78 2.11, Cl101 2.24, Cl99 2.31, Cl100 2.31, Cl98 2.58", "Cl98": "Si71 2.17, Mo96 2.58"}, "bader_charges_e": {"Si71": 3.28, "O78": -1.51, "Mo96": 2.47, "Cl98": -0.67, "sum over the atoms from the gas": -0.1}, "gap_eV": {"r²SCAN+rVV10": 1.63, "HSE06-D3(BJ)": 2.73}, "dipole_e_Å": -0.28}, {"state": "the path's end", "is": "a minimum", "energy_eV": -3.69, "lengths_Å": {"Mo96–O78": 1.87, "Cl98–Si71": 2.03, "Mo96–Cl98": 4.59, "O78–Si71": 4.33}, "bonded_neighbours_Å": {"Si71": "O66 1.63, O65 1.64, O90 1.67, Cl98 2.03", "O78": "Si74 1.62, Mo96 1.87", "Mo96": "O97 1.66, O93 1.86, O78 1.87, Cl99 2.28, Cl101 2.36", "Cl98": "Si71 2.03"}, "bader_charges_e": {"Si71": 3.29, "O78": -1.35, "Mo96": 2.66, "Cl98": -0.78, "sum over the atoms from the gas": -0.58}, "gap_eV": {"r²SCAN+rVV10": 2.4, "HSE06-D3(BJ)": 3.32}, "dipole_e_Å": -0.59, "other_bonds_since_the_reactants": "Si74–Cl100 and O93–Mo96 formed, and Si74–O93 and Mo96–Cl100 parted"}], "notes_on_the_results": {"doubts": ["By the path's end, Si74–Cl100 and O93–Mo96 formed, and Si74–O93 and Mo96–Cl100 parted too. The energies include that."]}}, {"sort": "addition of its Mo=O across a bond of the face's Si", "equation": "MoOCl₄ → MoOCl₄*, with its Mo=O added across a bond of the face's Si, which opens", "reacting_bonds": {"where_the_path's_search_began": "with the molecule's Mo brought to an O atom bonded to two Si, and its O to a Si atom bonded to four O, across the bond between those", "bonds_to_form": ["Mo96–O78", "O97–Si71"], "bonds_to_break": ["O78–Si71"]}, "outcome": "Two saddles were found on the path.", "values": [{"quantity": "barrier, from the bound molecule to the highest saddle", "eV": {"r²SCAN+rVV10": 0.49, "HSE06-D3(BJ)": 0.53, "optB88-vdW": 0.39, "rev-vdW-DF2": 0.41}, "agreement": "The slab's 4 methods with dispersion span 0.14 eV, or 29% of r²SCAN+rVV10's value."}, {"quantity": "energy of the highest saddle, from the reactants apart", "eV": {"r²SCAN+rVV10": -0.39, "HSE06-D3(BJ)": -0.39, "optB88-vdW": -0.5, "rev-vdW-DF2": -0.3}, "agreement": "The slab's 4 methods with dispersion agree on the sign, and span 0.20 eV, or 51% of r²SCAN+rVV10's value."}, {"quantity": "reaction energy with all the products on the surface, from the reactants apart", "eV": {"r²SCAN+rVV10": -1.56, "HSE06-D3(BJ)": -1.42, "optB88-vdW": -1.63, "rev-vdW-DF2": -1.38}, "agreement": "The slab's 4 methods with dispersion agree on the sign, and span 0.25 eV, or 16% of r²SCAN+rVV10's value."}], "notes": ["In the potential, 1 of the 27 paths that were found reached the product with no saddle.", "HSE06-D3(BJ)'s values are less sure, since the program warned of the path's end (dispersion reference change)."], "states": [{"state": "saddle 2", "is": "a saddle", "energy_eV": -0.39, "lengths_Å": {"Mo96–O78": 3.19, "O97–Si71": 1.89, "O78–Si71": 1.73}, "angles_deg": {"Si71–O78–Mo96": 81, "O78–Si71–O97": 84}, "imaginary_wavenumber_per_cm": 28, "bonded_neighbours_Å": {"Si71": "O65 1.69, O66 1.71, O90 1.71, O78 1.73, O97 1.89", "O78": "Si74 1.61, Si71 1.73", "Mo96": "O97 1.71, Cl99 2.24, Cl100 2.24, Cl98 2.28, Cl101 2.30", "O97": "Mo96 1.71, Si71 1.89"}, "bader_charges_e": {"Si71": 3.33, "O78": -1.66, "Mo96": 2.4, "O97": -0.93, "sum over the atoms from the gas": -0.04}, "gap_eV": {"r²SCAN+rVV10": 0.31, "HSE06-D3(BJ)": 1.28}, "dipole_e_Å": 0.22}, {"state": "the path's end", "is": "a minimum", "energy_eV": -1.56, "lengths_Å": {"Mo96–O78": 1.88, "O97–Si71": 1.66, "O78–Si71": 2.75}, "bonded_neighbours_Å": {"Si71": "O66 1.62, O65 1.63, O90 1.66, O97 1.66", "O78": "Si74 1.64, Mo96 1.88", "Mo96": "O97 1.85, O78 1.88, Cl100 2.28, Cl99 2.30, Cl98 2.30, Cl101 2.37", "O97": "Si71 1.66, Mo96 1.85"}, "bader_charges_e": {"Si71": 3.35, "O78": -1.3, "Mo96": 2.55, "O97": -1.23, "sum over the atoms from the gas": -0.43}, "gap_eV": {"r²SCAN+rVV10": 1.97, "HSE06-D3(BJ)": 2.81}, "dipole_e_Å": -0.61}]}], "other_sorts_that_were_searched": [{"sort": "exchange of its Cl with the face's O–H", "equation": "O–H* + MoOCl₄ → O–MoOCl₃* + HCl", "outcome": "The potential ranked it behind those above, so DFT didn't follow it."}, {"sort": "addition of the face's O–H to its oxo ligand", "equation": "O–H* + MoOCl₄ → O–MoCl₄(OH)*", "outcome": "The potential ranked it behind those above, so DFT didn't follow it."}], "rates": {"about": "Rates are by transition-state theory, from each named method's energies on r²SCAN+rVV10's structures, with a value for each temperature. The spread is the range of the methods' logarithms. rev-vdW-DF2 and optB88-vdW are close kin, so their agreement shows little. Gases are ideal, with their translation, rigid rotation, symmetry number and spin. Calculated vibrations are r²SCAN+rVV10's harmonic ones, of the whole molecule and of the surface's light atoms that it engages. A small imaginary one counts as real, and any under 50 cm⁻¹ is raised to that. Estimated vibrations come from a rule of ours, which turns a gas's rigid motions into soft vibrations and is fitted to calculated ones, so their prefactors are only typical ones. On 919 calculated states, most of them outside that fit, it misses the free energy's thermal part by 12% on average (about 13-fold in a rate at 280 °C), and by far more with bulky ligands, so it's shifted to match a like calculated state where there is one. Every site is taken to cover 0.2 nm², to match the calculated one, to ignore its neighbours and to trap each molecule that strikes it while it's empty. Desorption follows from that by detailed balance. “At once” marks a constant over kT/h, about 10¹³ s⁻¹, where this theory fails and no spread is given. A reaction's rate is how fast an unreacted site is converted for good, if that were its only reaction. A product can fall back until its by-product leaves, or until a further step uses it up, which is assumed to take a second. Only the time that a site spends unreacted is counted, so a rate can exceed that step's. A reaction with no barrier, whose product lies below the bound molecule, is taken straight from the gas, with no wait as that molecule, so its rate is an upper limit. The rate includes the wait for a molecule, so it can't exceed the collisions, and methods that all reach that limit may still differ on the barrier. Tunnelling, other conformers and a weakly bound molecule's free gliding are left out, so the spread isn't the whole error. These are single steps on an ideal face, and not rates of growth.", "celsius": [150, 250, 350, 450], "the_whole_molecule": {"vibrations": "calculated", "entropy_of_adsorption_J_per_mol_K_at_250_C_and_1_bar": -183, "desorption": {"log10_prefactor_per_second_at_250_C": 17.5, "log10_rate_constant_per_second": {"rev-vdW-DF2": [10.3, 11.7, 12.6, "at once"], "optB88-vdW": [8.1, 11.1], "HSE06-D3(BJ)": [7.7, 9.6, 10.8, 11.7], "ωB97M-V": [8.2]}}, "log10_share_of_sites_taken_if_it_did_not_react": {"r²SCAN+rVV10": [-4.0, -5.9, -7.1, -8.0], "rev-vdW-DF2": [-6.1, -7.5, -8.5, -9.1], "optB88-vdW": [-5.8, -7.0, -7.9], "HSE06-D3(BJ)": [-3.5, -5.4, -6.7, -7.6], "ωB97M-V": [-4.0, -5.8, -7.1, -7.9]}}, "reactions": [{"equation": "MoOCl₄ → MoOCl₃* + Cl*", "note": "No barrier was found on the path to its product, so its rate is an upper limit.", "vibrations": "calculated", "log10_chance_that_a_colliding_molecule_reacts_before_it_leaves": {"r²SCAN+rVV10": [0.0, 0.0, 0.0, 0.0], "rev-vdW-DF2": [0.0, 0.0, 0.0, -0.4], "optB88-vdW": [0.0, 0.0, 0.0, 0.0], "HSE06-D3(BJ)": [0.0, 0.0, 0.0, 0.0], "ωB97M-V": [0.0, 0.0, 0.0, 0.0], "spread": [0.0, 0.0, 0.0, 0.4]}, "log10_rate_per_site_per_second_if_it_were_the_only_reaction": {"rev-vdW-DF2": [3.7]}}, {"equation": "MoOCl₄ → MoOCl₂* + Cl* + Cl*, in which further bonds part too, opening one of the face's Si–O bonds", "vibrations": "calculated and estimated", "over_its_transition_state_from_the_bound_molecule": {"log10_prefactor_per_second_at_250_C": 13.0, "log10_rate_constant_per_second": {"r²SCAN+rVV10": [12.2, 12.3, 12.4], "rev-vdW-DF2": [12.2, 12.3, 12.4], "optB88-vdW": [12.1, 12.2, 12.4, 12.5], "HSE06-D3(BJ)": [11.9, 12.1, 12.2, 12.3], "ωB97M-V": [11.8, 12.2, 12.3]}}, "log10_rate_per_site_per_second_if_it_were_the_only_reaction": {"rev-vdW-DF2": [4.0, 3.7, 3.2], "optB88-vdW": [4.0], "HSE06-D3(BJ)": [4.0]}}, {"equation": "MoOCl₄ → MoOCl₄*, with its Mo=O added across a bond of the face's Si, which opens", "note": "By r²SCAN+rVV10 at 250 °C its product mostly falls back, so its rate rests on the assumed further step, and would be higher if that is quicker.", "vibrations": "calculated and estimated", "over_its_transition_state_from_the_bound_molecule": {"log10_prefactor_per_second_at_250_C": 13.0, "log10_rate_constant_per_second": {"r²SCAN+rVV10": [6.4, 7.7, 8.5, 9.1], "rev-vdW-DF2": [7.4, 8.4, 9.2, 9.7], "optB88-vdW": [7.6, 8.6, 9.3, 9.8], "HSE06-D3(BJ)": [5.9, 7.3, 8.2, 8.8], "spread": [1.7, 1.3, 1.1, 1.0]}}, "log10_rate_per_site_per_second_if_it_were_the_only_reaction": {"r²SCAN+rVV10": [2.3, 0.4, -1.8, -3.4], "rev-vdW-DF2": [1.2, -1.3, -3.3, -4.7], "optB88-vdW": [3.5, 1.1, -1.3, -3.0], "HSE06-D3(BJ)": [2.0, -0.9, -2.9, -4.4], "spread": [2.3, 2.4, 2.0, 1.7]}}]}, "notes_on_the_results": {"doubts": ["D3's coefficients for Mo switch near these structures, by a step of about 0.08 eV for each such atom, so HSE06-D3(BJ)'s values are less sure."]}, "run_times": ["placing of the adsorbate's starts, by geometry alone: 2 s on 4 vCPUs (Intel Xeon).", "relaxations with a learned potential, and not DFT, 2 runs (101 atoms): 2 to 32 s each on one shared H100.", "anneals by molecular dynamics, and relaxations with a learned potential, and not DFT, 4 runs (101 atoms): 48 to 64 s each on one shared H100.", "search for poses with the learned potential PET-MAD-S 1.6.0 and D3 (101 atoms): 1,324 s on 16 vCPUs (Intel Xeon).", "r²SCAN+rVV10 relaxation, with the learned potential PET-MAD choosing the steps, 12 runs (95 to 101 atoms): 46 to 342 s each on 16 vCPUs (AMD EPYC, Intel Xeon).", "r²SCAN+rVV10 single point, with a search for lower electronic states, 16 runs (95 to 101 atoms): 45 to 315 s each on 16 vCPUs (AMD EPYC, Intel Xeon).", "r²SCAN+rVV10 relaxation of a molecule in the DFT code, with the learned potential PET-MAD choosing the steps (6 atoms): 19 s on 8 vCPUs (AMD EPYC).", "r²SCAN+rVV10 single point of a molecule in the DFT code, with a search for lower electronic states (6 atoms): 23 s on 8 vCPUs (AMD EPYC).", "search for the step's paths with the learned potential PET-MAD and D3(BJ), 4 runs (101 atoms): 2,296 to 3,834 s each on 16 vCPUs (AMD EPYC, Intel Xeon).", "first guesses at the step's saddles with the learned potential PET-MAD and D3(BJ), 4 runs (101 atoms): 282 to 391 s each on 16 vCPUs (AMD EPYC, Intel Xeon).", "searches for saddles and their ends with a learned potential, and not DFT, 12 runs (101 atoms): 16 to 245 s each on one shared H100.", "turning groups about their bonds, with no energies, 4 runs: 1 to 3 s each on 4 vCPUs (AMD EPYC, Intel Xeon).", "checks of the proposed structures with the learned potential PET-MAD and D3(BJ), 4 runs (101 atoms): 160 to 420 s each on 8 vCPUs (AMD EPYC).", "r²SCAN+rVV10 search for saddles and their ends in the DFT code, with the learned potential PET-MAD choosing the steps, 3 runs (101 atoms): 438 to 5,535 s each on 32 vCPUs (Intel Xeon).", "rev-vdW-DF2 single point of a molecule in the DFT code, with a search for lower electronic states (6 atoms): 56 s on 8 vCPUs (Intel Xeon).", "optB88-vdW single point of a molecule in the DFT code, with a search for lower electronic states (6 atoms): 19 s on 8 vCPUs (AMD EPYC).", "HSE06-D3(BJ) single point of a molecule in the DFT code, with a search for lower electronic states (6 atoms): 29 s on 8 vCPUs (AMD EPYC).", "ωB97M-V single point of a molecule in the DFT code, with a search for lower electronic states (6 atoms): 63 s on 8 vCPUs (AMD EPYC).", "rev-vdW-DF2 single point, with a search for lower electronic states, 2 runs (95 to 101 atoms): 44 to 182 s each on 16 vCPUs (AMD EPYC, Intel Xeon).", "optB88-vdW single point, with a search for lower electronic states, 2 runs (95 to 101 atoms): 28 to 40 s each on 16 vCPUs (AMD EPYC).", "HSE06-D3(BJ) single point, with a search for lower electronic states, 2 runs (95 to 101 atoms): 174 to 468 s each on 16 vCPUs (AMD EPYC, Intel Xeon).", "ωB97M-V single point, with a search for lower electronic states, 2 runs (95 to 101 atoms): 436 to 1,980 s each on 16 vCPUs (AMD EPYC, Intel Xeon).", "rev-vdW-DF2 single points on 3 structures in the DFT code, with a search for lower electronic states (101 atoms): 207 s on 16 vCPUs (AMD EPYC).", "optB88-vdW single points on 3 structures in the DFT code, with a search for lower electronic states (101 atoms): 188 s on 16 vCPUs (Intel Xeon).", "HSE06-D3(BJ) single points on 3 structures in the DFT code, with a search for lower electronic states (101 atoms): 645 s on 16 vCPUs (AMD EPYC).", "ωB97M-V single points on 3 structures in the DFT code, with a search for lower electronic states (101 atoms): 1,744 s on 16 vCPUs (AMD EPYC).", "rev-vdW-DF2 single points on 5 structures in the DFT code, with a search for lower electronic states (101 atoms): 438 s on 16 vCPUs (AMD EPYC).", "optB88-vdW single points on 5 structures in the DFT code, with a search for lower electronic states (101 atoms): 569 s on 16 vCPUs (Intel Xeon).", "HSE06-D3(BJ) single points on 5 structures in the DFT code, with a search for lower electronic states (101 atoms): 3,931 s on 16 vCPUs (Intel Xeon).", "rev-vdW-DF2 single points on 2 structures in the DFT code, with a search for lower electronic states (101 atoms): 167 s on 16 vCPUs (Intel Xeon).", "optB88-vdW single points on 2 structures in the DFT code, with a search for lower electronic states (101 atoms): 143 s on 16 vCPUs (Intel Xeon).", "HSE06-D3(BJ) single points on 2 structures in the DFT code, with a search for lower electronic states (101 atoms): 950 s on 16 vCPUs (Intel Xeon).", "ωB97M-V single points on 2 structures in the DFT code, with a search for lower electronic states (101 atoms): 1,548 s on 16 vCPUs (Intel Xeon).", "r²SCAN+rVV10 force constants by finite differences in the DFT code, 4 runs (95 to 101 atoms): 127 to 975 s each on 16 vCPUs (AMD EPYC, Intel Xeon).", "r²SCAN+rVV10 force constants by finite differences in the DFT code (6 atoms): 155 s on 8 vCPUs (AMD EPYC)."]}